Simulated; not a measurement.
{"formula": "V2CrPtN", "space_group": "P4/mmm", "property": "electric field gradients and quadrupole couplings", "method": {"name": "r²SCAN", "program": "dft", "known_error": "In our tests on 74 crystals, none a known magnet or with a U, 83 quadrupole couplings lay typically 10% from the measured ones, but small ones can be far off, and in four salts with nearly degenerate d orbitals Fe's Mössbauer splittings were mostly 1.6 to 3 times too large."}, "notes": ["The gradients are for atoms at rest. Vzz is the tensor's principal value of largest size. A coupling is the size of eQVzz/h, for the isotope's tabulated quadrupole moment Q (Stone, IAEA, INDC(NDS)-0833, 2021).", "Spin–orbit coupling is left out, which can move the gradients at and beside Pt. In our tests it moved some heavy elements' by next to nothing, and Bi's in Bi₂Se₃ by over half.", "The gradients are those of the magnetic state, whose order, uneven filling of the orbitals or slight distortion can give a site a gradient or an asymmetry that the structure's symmetry forbids. Where it makes a site's atoms differ, the largest is given. An NQR line leaves out the hyperfine field of that order, which would split it.", "The remaining notes are on the crystal's structure and ground state.", "r²SCAN can give a metal moments that are too large, or that the real one lacks, and can choose the wrong order."], "caution": "Some of these results are doubtful; see the notes after them.", "values": {"sites": {"V": {"Vzz_1e21_V_per_m2": -6.01, "asymmetry": 0.07, "Vzz_axis": "at right angles to c (towards a neighbouring N)", "isotope": "51V", "quadrupole_coupling_size_MHz": 7.56, "highest_NQR_line_MHz": 1.62}, "Cr": {"Vzz_1e21_V_per_m2": -3.98, "asymmetry": 0.0, "isotope": "53Cr", "quadrupole_coupling_size_MHz": 14.4, "highest_NQR_line_MHz": 7.22}, "Pt": {"Vzz_1e21_V_per_m2": null}, "N": {"Vzz_1e21_V_per_m2": 1.65, "asymmetry": 0.0, "isotope": "14N", "quadrupole_coupling_size_MHz": 0.816, "highest_NQR_line_MHz": 0.612}}}, "structure": {"cell": {"a": 3.929, "c": 3.957}, "sites": [["V", "2e", 0, 0.5, 0.5], ["Cr", "1a", 0, 0, 0], ["Pt", "1c", 0.5, 0.5, 0], ["N", "1b", 0, 0, 0.5]], "relaxed_in": "r²SCAN", "starting_structure": "a calculated one from the Open Quantum Materials Database"}, "ground_state": {"method": "r²SCAN", "program": "dft", "energy_above_hull_meV_per_atom": 57, "magnetic_order": "ferrimagnetic"}, "notes_on_the_results": {"notes": ["In 10²¹ V/m², Vzz comes out as −1.91 (asymmetry 0.00) at Pt. That isn't given as a value, since it's what is left of large parts that cancel, on which our codes have disagreed.", "Among the atoms of V, Vzz lies along 2 different directions.", "By Löwdin's projections, V's d orbitals hold 3.82 electrons, and dxy + dx²−y² − (dxz + dyz)/2 − dz² is +0.16, with z along the axis of Vzz. These counts move charge from anions to cations, so they compare only between sites with like neighbours, and to about 0.03 electron. A positive imbalance makes Vzz more positive, but uneven p orbitals, which aren't counted, often outweigh it.", "At Cr and N, a coarser mesh of k-points may change the gradient by up to a quarter, or by 0.04 × 10²¹ V/m² where it is small."]}, "run_times": {"this_property": ["r²SCAN single point with electric field gradients (5 atoms, 6,300 k-points, spin-polarised): 44 s on 16 vCPUs (AMD EPYC).", "r²SCAN single point with electric field gradients (5 atoms, 2,816 k-points, spin-polarised): 76 s on 4 vCPUs (AMD EPYC).", "r²SCAN single point (5 atoms, 1,400 k-points, spin-polarised): 59 s on 4 vCPUs (AMD EPYC).", "Together these used 21 vCPU-minutes."]}}